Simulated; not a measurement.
{"formula": "Zn2VO3(PO4)", "space_group": "Cm", "property": "orbital make-up of the electronic states", "method": {"name": "r²SCAN, with Löwdin's projections of the states", "program": "our DFT code", "known_error": "In our tests on 61 crystals, our DFT code and VASP agreed within 0.05 eV on a centre and 1 point on a share nine times in ten, but another choice of orbitals often changes a share by 10 to 60% of itself, and typically moves a centre by 0.1 eV, or by 0.3 for an early metal's d and 0.7 for a metal's p."}, "notes": ["Our DFT code projects the states on free atoms' orbitals, made orthogonal by Löwdin's method, and our own script averages over energy, so counts and shares are approximate.", "A shell's centre is the mean energy of the middle 80% of its filled states, over all its element's atoms, and its marks are the means around their 10% and 90% points. Its count includes its share of the bonds, so a formally empty shell has one too.", "What a shell has below the lowest energy that is counted, as in the 2s bands of N, O and F, is left out, so its count can be short.", "In our tests against measurement (in arXiv:1505.05245 and arXiv:2007.11150), r²SCAN put the d states of Zn and Cd 1.6 to 3.2 eV too high.", "Energies are from the valence-band top, and states are counted down to −12 eV, or −17 for Zn 3d. A shell may have gaps between its marks, so its centre is a mean and needn't be a level. Weight in a distant band can pull a mark far out, and the centre too.", "The shares of the highest filled and the lowest empty state are means over any states that are degenerate with them. Those within 0.3 eV can differ, since a flatter band nearby can outweigh that state.", "The rest of the states lies in shells that aren't named, such as most elements' outer s, or in no orbital, as between the atoms. Most metals' empty p shells aren't projected on, so their neighbours' counts and shares take in part of that weight.", "The remaining notes are on the crystal's structure and ground state.", "In our tests on thirteen oxides of pentavalent V, the gap in r²SCAN was from 13% narrower than the measured one to 30% wider, and more often wider."], "values": {"filled_shells": {"Zn 3d": {"electrons_per_atom": 9.9, "centre_eV": -4.23, "lower_mark_eV": -5.4, "upper_mark_eV": -2.2}, "V 3d": {"electrons_per_atom": 2.9, "centre_eV": -3.68, "lower_mark_eV": -6.0, "upper_mark_eV": -1.6}, "P 3p": {"electrons_per_atom": 1.0, "centre_eV": -5.45, "lower_mark_eV": -6.7, "upper_mark_eV": -2.4}, "O 2p": {"electrons_per_atom": 5.0, "centre_eV": -2.99, "lower_mark_eV": -6.3, "upper_mark_eV": -0.7}}, "shares_within_0.3_eV_of_the_valence_band_top_percent": {"O 2p": 84, "Zn 3d": 13, "V 3d": 2, "the rest": 1}, "shares_within_0.3_eV_of_the_conduction_band_bottom_percent": {"V 3d": 70, "O 2p": 22, "P 3p": 1, "Zn 3d": 1, "the rest": 7}, "shares_of_the_highest_filled_state_percent": {"O 2p": 84, "Zn 3d": 14, "V 3d": 1, "the rest": 1}, "shares_of_the_lowest_empty_state_percent": {"V 3d": 69, "O 2p": 20, "P 3p": 1, "Zn 3d": 1, "the rest": 9}}, "structure": {"cell": {"a": 6.43, "b": 8.359, "c": 4.78, "beta": 104.33}, "sites": [["Zn", "4b", 0, 0.1913, 0], ["V", "2a", 0.2612, 0, 0.596], ["P", "2a", 0.7231, 0, 0.4063], ["O", "2a", 0.1135, 0, 0.2444], ["O", "2a", 0.5249, 0, 0.5378], ["O", "2a", 0.9164, 0, 0.6752], ["O", "4b", 0.221, 0.3487, 0.2261], ["O", "4b", 0.2645, 0.1706, 0.7902]], "relaxed_in": "r²SCAN", "starting_structure": "a calculated one from the Open Quantum Materials Database"}, "ground_state": {"method": "r²SCAN", "program": "our DFT code", "energy_above_hull_meV_per_atom": 6, "magnetic_order": "none"}, "run_times": {"this_property": ["Our DFT code, r²SCAN single point with density of states (11 atoms, 150 k-points, 1,452-point k-mesh for the density of states): 32 s on 16 vCPUs (AMD EPYC)."]}}